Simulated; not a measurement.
{"formula": "Sc4NbRu5", "space_group": "P4/mmm", "property": "Mössbauer parameters", "of": {"nucleus": "99Ru"}, "method": {"name": "r²SCAN", "program": "dft", "known_error": "In our tests its isomer shifts missed 11 measured ones by 0.06 mm/s on average, of a range of 1.9."}, "notes": ["The parameters are for atoms at rest. Velocities are for the γ ray of 89.4 keV. The coupling is eQVzz, for the excited level's tabulated quadrupole moment Q of +231 mb (Stone, IAEA, INDC(NDS)-0833, 2021). A site's number counts its element's sites in the structure's order.", "The isomer shift is against Ru metal, from the density at the nucleus by a straight line that is fitted to the measured shifts of 11 sites. Four of those are complex ions, which we calculated in salts of our own choice. We haven't compared this nucleus's calculated couplings with measured ones."], "values": {"sites": {"Ru1": {"isomer_shift_mm_per_s": -0.11, "quadrupole_coupling_mm_per_s": -0.11, "Vzz_1e21_V_per_m2": -1.37, "asymmetry": 0, "Vzz_axis": "along c"}, "Ru2": {"isomer_shift_mm_per_s": -0.04, "quadrupole_coupling_mm_per_s": -0.18, "Vzz_1e21_V_per_m2": -2.38, "asymmetry": 0, "Vzz_axis": "along c (towards a neighbouring Ru)"}, "Ru3": {"isomer_shift_mm_per_s": -0.11, "quadrupole_coupling_mm_per_s": -0.01, "Vzz_1e21_V_per_m2": -0.122, "asymmetry": 0, "Vzz_axis": "along c"}}, "mean_isomer_shift_mm_per_s": -0.08}, "structure": {"cell": {"a": 3.179, "c": 16.025}, "sites": [["Sc", "2g", 0, 0, 0.2028], ["Sc", "2g", 0, 0, 0.4006], ["Nb", "1a", 0, 0, 0], ["Ru", "1d", 0.5, 0.5, 0.5], ["Ru", "2h", 0.5, 0.5, 0.0934], ["Ru", "2h", 0.5, 0.5, 0.2979]], "relaxed_in": "r²SCAN", "starting_structure": "a calculated one from the Alexandria database"}, "ground_state": {"method": "r²SCAN", "program": "dft", "energy_above_hull_meV_per_atom": 22, "magnetic_order": "none"}, "notes_on_the_results": {"notes": ["By Löwdin's projections, Ru1's d orbitals hold 7.62 electrons, and dxy + dx²−y² − (dxz + dyz)/2 − dz² is +0.01, with z along the axis of Vzz; Ru2's d orbitals hold 7.41 electrons, and dxy + dx²−y² − (dxz + dyz)/2 − dz² is −0.05, with z along the axis of Vzz; Ru3's d orbitals hold 7.62 electrons, and dxy + dx²−y² − (dxz + dyz)/2 − dz² is +0.02, with z along the axis of Vzz. These counts move charge from anions to cations, so they compare only between sites with like neighbours, and to about 0.03 electron. A positive imbalance makes Vzz more positive, but uneven p orbitals, which aren't counted, often outweigh it."]}, "run_times": {"this_property": ["r²SCAN single point with electric field gradients (10 atoms, 2,592 k-points): 18 s on 16 vCPUs (AMD EPYC).", "r²SCAN single point with electric field gradients (10 atoms, 1,176 k-points): 28 s on 4 vCPUs (AMD EPYC).", "r²SCAN single point (10 atoms, 512 k-points): 27 s on 4 vCPUs (AMD EPYC).", "Together these used 8.5 vCPU-minutes."]}}